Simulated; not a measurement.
{"formula": "Ca2ZnSbAs", "space_group": "P2_1/m", "property": "Bader charges", "method": {"name": "r²SCAN+rVV10, with Bader's analysis of the density", "program": "our DFT code", "known_error": "In our tests on over 100 crystals, our DFT code's and VASP's mean charges of an element differed by 0.01 e in the median, and by about 0.3 e at most, in perchlorates, where our DFT code's match a calculation with all the electrons."}, "notes": ["A Bader charge is not an oxidation state: in a salt it's usually smaller, and in an alloy it also counts how the atoms share the space.", "Our own script averages the atoms' charges, and gives any maximum of the density on a bond between two like atoms of a non-metal or metalloid to those atoms.", "The values leave out spin–orbit coupling.", "The remaining notes are on the crystal's structure and ground state.", "Without spin–orbit coupling, a narrow gap in r²SCAN+rVV10 of a compound of Sb, Te, Hg or Tl can be too wide as well as too narrow."], "structure": {"cell": {"a": 7.446, "b": 4.3, "c": 8.848, "beta": 106.04}, "sites": [["Ca", "2e", 0.1772, 0.25, 0.3967], ["Ca", "2e", 0.2219, 0.25, 0.9696], ["Zn", "2e", 0.504, 0.25, 0.7301], ["Sb", "2e", 0.706, 0.25, 0.3043], ["As", "2e", 0.8295, 0.25, 0.8222]], "relaxed_in": "r²SCAN+rVV10", "starting_structure": "a calculated one from the Alexandria database"}, "values": {"mean_charges_e": {"Ca": 1.44, "Zn": 0.14, "Sb": -1.35, "As": -1.67}, "mean_basin_volumes_Å3": {"Ca": 15.4, "Zn": 20.9, "Sb": 47.7, "As": 36.7}}, "ground_state": {"method": "r²SCAN+rVV10", "program": "our DFT code", "energy_above_hull_meV_per_atom": 68, "magnetic_order": "none"}, "run_times": {"this_property": ["Our DFT code, r²SCAN+rVV10 single point with Bader charges (10 atoms, 144 k-points): 12 s on 16 vCPUs (AMD EPYC)."]}}